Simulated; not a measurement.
{"formula": "Li3TeS3Br", "space_group": "R3m", "property": "effective masses", "method": {"name": "r²SCAN without spin–orbit coupling or phonons, as the bare bands' conductivity masses, averaged over each edge's carriers at 300 K", "program": "The DFT code and BoltzTraP2 26.3.1", "known_error": "In our tests against HSE06 with spin–orbit coupling, r²SCAN's mean masses were 8% off for the electrons of 12 semiconductors and 13% off for the holes of nine, which were mostly too light."}, "notes": ["A carrier's mass is the harmonic mean over directions.", "The distance to the next band is the least at one k-point, among the states within 0.1 eV of the edge.", "Spin–orbit coupling on its heavy atoms can change the masses markedly.", "Coordinates of k are in the reciprocal axes of the conventional cell.", "The remaining notes are on the crystal's structure and ground state.", "The gap in r²SCAN is typically 20 to 30% too narrow, by our tests."], "values": {"electron_mass_mₑ": 0.5, "electron_masses_by_direction_mₑ": {"in the ab plane": 0.44, "along c": 0.65}, "electron_density_of_states_mass_mₑ": 0.76, "effective_density_of_conduction_states_at_300_K_per_cm3": 1.7e+19, "conduction_bottom_at": "near k = (0, 0, 0.75)", "distance_to_the_next_conduction_band_eV": 0.57, "hole_mass_mₑ": 1.2, "hole_masses_by_direction_mₑ": {"in the ab plane": 2.9, "along c": 0.52}, "hole_density_of_states_mass_mₑ": 3.6, "effective_density_of_valence_states_at_300_K_per_cm3": 1.7e+20, "valence_top_at": "near k = (0, 0, 0.75)", "distance_to_the_next_valence_band_eV": 0.35}, "structure": {"cell": {"a": 7.748, "c": 11.001}, "sites": [["Li", "9b", 0.1525, 0.8475, 0], ["Te", "3a", 0, 0, 0.6737], ["S", "9b", 0.1575, 0.8425, 0.772], ["Br", "3a", 0, 0, 0.3374]], "relaxed_in": "r²SCAN", "starting_structure": "a calculated one, made by putting other elements into a structure from the Materials Project or the Crystallography Open Database and relaxing it with the learned potential PET-OMat"}, "ground_state": {"method": "r²SCAN", "program": "dft", "energy_above_hull_meV_per_atom": 31, "magnetic_order": "none"}, "run_times": {"this_property": ["r²SCAN single point with band energies, 2 runs (8 atoms, 50 k-points): 6 s (bands at 2 k-points) and 9 s (bands at 44 k-points) on 4 vCPUs (Intel Xeon).", "r²SCAN single point with band energies, 4 runs (8 atoms, 50 k-points): from 6 s to 12 s (both of those: bands at 320 k-points) on 16 vCPUs, summing to 34 s.", "BoltzTraP2, band interpolation and Boltzmann transport (8 atoms, 5 bands, 459 irreducible k-points): 7 s on 4 vCPUs (AMD EPYC).", "Together these used 11 vCPU-minutes."]}}